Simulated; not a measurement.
{"formula": "TiV2Ir9", "space_group": "P4/mmm", "property": "plasma frequency and Fermi velocity", "method": {"name": "r²SCAN", "program": "The DFT code and BoltzTraP2 26.3.1", "known_error": "In our tests on 28 metals, its plasma frequencies missed the measured ones by 13% in the median and were mostly too high, most of all in the magnets Fe and FeSn, at 1.7 and 2.6 times the measured."}, "notes": ["BoltzTraP2 interpolated the bands from 126 irreducible k-points. The sums over the Fermi surface are at 300 K, without spin–orbit coupling. The plasma frequency is Drude's, unscreened. All electrons are taken to have one mean free path λ, which isn't calculated. Correlations that make electrons heavier are left out."], "structure": {"cell": {"a": 3.822, "c": 11.477}, "sites": [["Ti", "1a", 0, 0, 0], ["V", "2g", 0, 0, 0.3322], ["Ir", "1c", 0.5, 0.5, 0], ["Ir", "2e", 0, 0.5, 0.5], ["Ir", "2h", 0.5, 0.5, 0.3348], ["Ir", "4i", 0, 0.5, 0.1712]], "relaxed_in": "r²SCAN", "starting_structure": "a calculated one from the Alexandria database"}, "values": {"plasma_frequency_eV": 4.57, "rms_fermi_velocity_1e5_m_per_s": 4.94, "resistivity_times_mean_free_path_1e-16_ohm_m2": 12.8, "lowest_plasma_frequency_eV": 3.77, "highest_plasma_frequency_eV": 4.93, "resistivity_times_mean_free_path_along_best_axis_1e-16_ohm_m2": 11.1, "resistivity_times_mean_free_path_along_worst_axis_1e-16_ohm_m2": 18.4}, "ground_state": {"method": "r²SCAN", "program": "dft", "energy_above_hull_meV_per_atom": 3, "magnetic_order": "none"}, "notes_on_the_results": {"notes": ["The plasma frequency is 4.93 eV in the ab plane and 3.77 along c, with a root mean square of 4.57. On their own k-mesh, these sums have 0.46 states per eV and atom at the Fermi level.", "The resistivity times λ is 11.1 × 10⁻¹⁶ Ω m² in the ab plane and 18.4 along c, with a harmonic mean of 12.8."]}, "run_times": {"this_property": ["r²SCAN single point with band energies (12 atoms, 256 k-points, bands at 56 k-points): 21 s on 4 vCPUs (AMD EPYC).", "r²SCAN single point with band energies, 2 runs (12 atoms, 256 k-points): 9 s (bands at 126 k-points) and 22 s (bands at 320 k-points) on 16 vCPUs.", "BoltzTraP2, band interpolation and Boltzmann transport, 2 runs (12 atoms, 16 bands): 7 s (56 irreducible k-points) and 7 s (126 irreducible k-points) on 4 vCPUs (AMD EPYC).", "Together these used 11 vCPU-minutes."]}}